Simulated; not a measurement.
{"material": "ZrPt₃ on AlAs(110)", "family": "metallic compounds on III–V and II–VI semiconductors", "design": {"semiconductor": "AlAs", "face": "(110)", "contact": "ZrPt3"}, "name": "ZrPt₃ on AlAs(110)", "semiconductor": "AlAs", "semiconductor_face": "(110)", "contact": "ZrPt3", "contact_structure": "relaxed from COD 1522858", "contact_space_group": "Pm-3m", "spin": "none, so any magnetic order is left out", "terminating_element": null, "segregated_element": null, "method": "Periodic cells of alternating semiconductor and contact, each with two interfaces and its own orientation of the contact, which takes the strain. The learned potential PET-MAD chose each cell's endings and arrangement. Our DFT code then relaxed all but the semiconductor's middle in r²SCAN (PAW, 480 eV). A barrier joins r²SCAN's Fermi level to the bulk's HSE06 band edges through the electrostatic potential in that middle, with spin–orbit coupling in the valence edge. It and the interface energy are means of the cell's two interfaces. The interface energy is against the bulk semiconductor and the strained contact, whose strain energy is the learned potential's, at the chemical potentials given, which are in the middle of any range that is left free, and against the pure element for any added atoms. That with no reservoir has each cell at the potentials that favour it least, of those that the two crystals allow. A relaxation has settled once its forces are under 0.12 eV/Å and the next step promises under 0.03 eV, or once they are under 0.35 eV/Å and two steps have gained under 0.03 eV.", "check_against_measurements": {"summary": "This method failed its comparison with measurements on such contacts. Against 47 published barriers of cleanly laid contacts on III–V crystals, nearly all pure metals and two on an antimony-covered face, it was 0.30 eV off (root mean square), and 0.19 eV too low on average. The difference between two contacts on one crystal was 0.22 eV off, which is worse than the 0.17 eV of predicting none, though the difference between two semiconductors under one metal did beat that. These compounds, the ordered alloys and interface energies are unchecked. So these values are this method's, and aren't known to be a real contact's.", "properties": {}}, "notes": ["arsenic's chemical potential is against its layers as r²SCAN relaxed them, which lie much further apart than in grey arsenic", "every interface is clean and at 0 K; the search lets the outer 3 to 4 Å of each crystal mix, which for a reactive metal can take up most or all of the contact, as that may be only 11 Å thick", "the search is short and can miss the lowest arrangement, and the barriers have no image lowering or band bending", "the k-mesh is shifted to leave out the zone's centre, so states at a band's very edge aren't sampled; a negative barrier means that the Fermi level lies in the band, and its size is rough", "VASP supplied the band edges' small steps from the k-mesh to the true extrema, and the spin–orbit shift"], "caution": "Some of these results are doubtful; see the notes after them.", "electron_barrier_eV": 0.68, "hole_barrier_eV": 1.31, "hse06_band_gap_eV": 1.99, "interface_energy_J_per_m2": 0.7, "interface_energy_with_no_reservoir_J_per_m2": 1.25, "values_are": "means over the cells", "cells_without_a_result": 0, "barrier_standard_error_eV": 0.13, "barrier_standard_error_is": "from these cells' scatter", "chemical_potentials_against_the_elements_eV": {"Al": -0.63, "As": -0.63, "Zr": -2.22, "Pt": -0.74}, "cells": [{"contact_face": "(110)", "contact_strains_percent": [-0.2, -0.2], "area_angstrom2": 45.6, "formula": "Al26As24Pt30Zr10", "electron_barrier_eV": 0.61, "hole_barrier_eV": 1.38, "interface_energy_J_per_m2": 0.71, "rough_electron_barriers_at_the_semiconductors_upper_and_lower_faces_from_the_field_in_its_middle_eV": [0.45, 0.77], "k_mesh": [4, 4, 1], "largest_force_eV_per_angstrom": 0.107, "relaxation_settled": true, "thickest_mixed_layer_angstrom": 0.0, "contact_atoms": 40, "contact_atoms_over_3.6_angstrom_from_the_semiconductors": 24, "structure_from_the_learned_potential": {"lattice_angstrom": [[4.014, 5.676, 0.0], [-4.014, 5.676, 0.0], [2.004, 2.646, 39.128]], "species": ["Pt", "Pt", "Pt", "Pt", "Pt", "Pt", "Zr", "Zr", "Pt", "Pt", "Pt", "Pt", "Al", "Al", "As", "As", "As", "As", "Al", "Al", "Al", "Al", "As", "As", "Al", "As", "Al", "As", "Al", "As", "Al", "As", "Al", "As", "Al", "As", "Al", "As", "Al", "As", "Al", "As", "Al", "As", "Al", "As", "Al", "As", "Al", "As", "Al", "As", "As", "As", "Al", "Al", "Al", "Al", "As", "As", "Al", "Al", "Pt", "Pt", "Zr", "Zr", "Pt", "Pt", "Pt", "Pt", "Pt", "Pt", "Zr", "Zr", "Pt", "Pt", "Pt", "Pt", "Pt", "Pt", "Zr", "Zr", "Pt", "Pt", "Pt", "Pt", "Pt", "Pt", "Zr", "Zr"], "cartesian_positions_angstrom": [[0.004, 0.328, -16.605], [0.012, 6.004, -16.604], [0.011, 3.186, -16.596], [0.002, 8.862, -16.596], [-1.997, 7.418, -15.23], [2.016, 7.454, -15.225], [2.014, 4.597, -15.174], [-2.001, 4.599, -15.086], [-0.014, 0.37, -13.755], [0.027, 6.046, -13.754], [0.008, 3.105, -13.719], [0.004, 8.78, -13.718], [-2.002, 7.31, -12.662], [2.013, 7.595, -12.618], [0.747, 4.571, -11.959], [-0.734, 10.248, -11.961], [-2.002, 7.031, -10.15], [2.011, 7.232, -10.089], [0.06, 5.737, -9.89], [-0.051, 11.413, -9.891], [-2.004, 8.458, -8.075], [2.009, 8.546, -8.022], [-0.025, 9.903, -7.997], [0.03, 4.226, -7.996], [0.0, 0.0, -6.021], [-2.007, 7.095, -6.021], [0.0, 5.676, -6.021], [2.007, 7.095, -6.021], [2.007, 2.838, -4.014], [0.0, 9.934, -4.014], [2.007, 8.514, -4.014], [0.0, 4.257, -4.014], [0.0, 0.0, -2.007], [-2.007, 7.095, -2.007], [0.0, 5.676, -2.007], [2.007, 7.095, -2.007], [-2.007, 8.514, 0.0], [0.0, 9.934, 0.0], [-2.007, 2.838, 0.0], [0.0, 4.257, 0.0], [0.0, 0.0, 2.007], [-2.007, 7.095, 2.007], [0.0, 5.676, 2.007], [2.007, 7.095, 2.007], [2.007, 2.838, 4.014], [0.0, 9.934, 4.014], [-2.007, 2.838, 4.014], [0.0, 4.257, 4.014], [0.0, 0.0, 6.021], [-2.007, 7.095, 6.021], [0.0, 5.676, 6.021], [2.007, 7.095, 6.021], [-0.001, 4.237, 8.019], [-0.001, 9.913, 8.018], [2.006, 8.485, 8.034], [-2.008, 8.485, 8.034], [-0.004, 5.452, 10.146], [-0.004, 11.128, 10.145], [-2.01, 7.109, 10.11], [2.004, 7.109, 10.11], [-2.006, 3.561, 11.464], [2.008, 3.561, 11.464], [0.0, 10.111, 12.396], [0.0, 4.434, 12.396], [0.001, 7.194, 12.534], [0.001, 1.518, 12.532], [2.007, 8.592, 13.93], [-2.007, 8.592, 13.93], [2.007, 5.836, 13.957], [-2.006, 5.836, 13.957], [0.002, 1.56, 15.354], [0.002, 7.236, 15.355], [0.003, 10.08, 15.385], [0.003, 4.404, 15.385], [2.009, 5.818, 16.818], [-2.004, 5.818, 16.818], [-2.003, 8.667, 16.808], [2.01, 8.667, 16.808], [0.004, 4.403, 18.236], [0.004, 10.079, 18.236], [0.003, 1.566, 18.25], [0.003, 7.243, 18.26], [-2.005, 8.656, 19.668], [2.01, 8.656, 19.668], [-2.003, 5.824, 19.674], [2.011, 5.824, 19.674], [0.004, 1.564, 21.122], [0.005, 7.241, 21.134], [0.004, 10.078, 21.097], [0.003, 4.404, 21.101]]}, "structure_relaxed_in_r2scan": {"lattice_angstrom": [[4.014, 5.676, 0.0], [-4.014, 5.676, 0.0], [2.003, 2.646, 39.098]], "species": ["Pt", "Pt", "Pt", "Pt", "Pt", "Pt", "Zr", "Zr", "Pt", "Pt", "Pt", "Pt", "Al", "Al", "As", "As", "As", "As", "Al", "Al", "Al", "Al", "As", "As", "Al", "As", "Al", "As", "Al", "As", "Al", "As", "Al", "As", "Al", "As", "Al", "As", "Al", "As", "Al", "As", "Al", "As", "Al", "As", "Al", "As", "Al", "As", "Al", "As", "As", "As", "Al", "Al", "Al", "Al", "As", "As", "Al", "Al", "Pt", "Pt", "Zr", "Zr", "Pt", "Pt", "Pt", "Pt", "Pt", "Pt", "Zr", "Zr", "Pt", "Pt", "Pt", "Pt", "Pt", "Pt", "Zr", "Zr", "Pt", "Pt", "Pt", "Pt", "Pt", "Pt", "Zr", "Zr"], "cartesian_positions_angstrom": [[-0.0, 0.332, -16.617], [0.012, 6.008, -16.617], [0.01, 3.19, -16.61], [0.002, 8.866, -16.61], [-2.001, 7.423, -15.243], [2.013, 7.445, -15.234], [2.013, 4.597, -15.146], [-2.002, 4.598, -15.05], [-0.0, 0.368, -13.742], [0.011, 6.044, -13.742], [-0.011, 3.1, -13.713], [0.021, 8.776, -13.713], [-2.002, 7.277, -12.664], [2.012, 7.63, -12.609], [0.744, 4.558, -11.958], [-0.733, 10.235, -11.958], [-2.003, 7.022, -10.139], [2.011, 7.234, -10.07], [0.067, 5.736, -9.896], [-0.058, 11.413, -9.896], [-2.004, 8.461, -8.088], [2.009, 8.554, -8.028], [-0.025, 9.908, -7.984], [0.03, 4.231, -7.984], [0.0, 0.0, -6.021], [-2.007, 7.095, -6.021], [0.0, 5.676, -6.021], [2.007, 7.095, -6.021], [2.007, 2.838, -4.014], [0.0, 9.934, -4.014], [2.007, 8.514, -4.014], [0.0, 4.257, -4.014], [0.0, 0.0, -2.007], [-2.007, 7.095, -2.007], [0.0, 5.676, -2.007], [2.007, 7.095, -2.007], [-2.007, 8.514, 0.0], [0.0, 9.934, 0.0], [-2.007, 2.838, 0.0], [0.0, 4.257, 0.0], [0.0, 0.0, 2.007], [-2.007, 7.095, 2.007], [0.0, 5.676, 2.007], [2.007, 7.095, 2.007], [2.007, 2.838, 4.014], [0.0, 9.934, 4.014], [-2.007, 2.838, 4.014], [0.0, 4.257, 4.014], [0.0, 0.0, 6.021], [-2.007, 7.095, 6.021], [0.0, 5.676, 6.021], [2.007, 7.095, 6.021], [0.0, 4.238, 8.013], [0.0, 9.914, 8.013], [2.007, 8.487, 8.052], [-2.007, 8.487, 8.052], [0.0, 5.416, 10.148], [0.0, 11.092, 10.148], [-2.006, 7.104, 10.132], [2.007, 7.104, 10.132], [-2.006, 3.606, 11.447], [2.008, 3.606, 11.447], [0.001, 10.148, 12.418], [0.001, 4.471, 12.419], [0.001, 7.208, 12.516], [0.001, 1.532, 12.516], [2.007, 8.623, 13.925], [-2.006, 8.623, 13.925], [2.008, 5.842, 13.95], [-2.006, 5.842, 13.95], [0.001, 1.556, 15.339], [0.001, 7.233, 15.339], [0.001, 10.088, 15.382], [0.001, 4.413, 15.382], [2.008, 5.833, 16.809], [-2.005, 5.833, 16.809], [-2.006, 8.673, 16.789], [2.008, 8.673, 16.789], [0.001, 4.409, 18.204], [0.001, 10.086, 18.203], [0.001, 1.57, 18.252], [0.001, 7.246, 18.265], [-2.005, 8.666, 19.634], [2.008, 8.666, 19.634], [-2.005, 5.825, 19.64], [2.008, 5.825, 19.64], [0.002, 1.567, 21.082], [0.002, 7.245, 21.089], [0.002, 10.084, 21.101], [0.002, 4.407, 21.106]]}}, {"contact_face": "(110)", "contact_strains_percent": [-0.2, -0.2], "area_angstrom2": 68.4, "formula": "Al40As38Pt46Zr13", "electron_barrier_eV": 0.93, "hole_barrier_eV": 1.06, "interface_energy_J_per_m2": 0.86, "rough_electron_barriers_at_the_semiconductors_upper_and_lower_faces_from_the_field_in_its_middle_eV": [0.84, 1.03], "k_mesh": [4, 4, 1], "largest_force_eV_per_angstrom": 0.085, "relaxation_settled": true, "thickest_mixed_layer_angstrom": 1.6, "contact_atoms": 59, "contact_atoms_over_3.6_angstrom_from_the_semiconductors": 34, "structure_from_the_learned_potential": {"lattice_angstrom": [[4.014, 5.676, 0.0], [-8.028, 5.676, 0.0], [0.067, -2.386, 39.499]], "species": ["Pt", "Zr", "Pt", "Zr", "Pt", "Zr", "Pt", "Pt", "Pt", "Pt", "Pt", "Pt", "Al", "Pt", "Zr", "Pt", "Al", "Al", "As", "As", "Pt", "Pt", "As", "Al", "Al", "As", "As", "Al", "Al", "Al", "Al", "As", "As", "As", "Al", "As", "Al", "As", "Al", "As", "Al", "As", "Al", "As", "Al", "As", "Al", "As", "Al", "As", "Al", "As", "Al", "As", "Al", "As", "Al", "As", "Al", "As", "Al", "As", "Al", "As", "Al", "As", "Al", "As", "Al", "As", "Al", "As", "Al", "As", "Al", "As", "As", "As", "As", "Al", "Al", "Al", "Al", "Al", "Al", "As", "As", "As", "As", "As", "Al", "As", "Al", "Al", "Al", "Pt", "Pt", "Pt", "Pt", "Pt", "Pt", "Zr", "Zr", "Zr", "Pt", "Pt", "Pt", "Pt", "Pt", "Pt", "Pt", "Pt", "Pt", "Pt", "Pt", "Pt", "Zr", "Zr", "Zr", "Pt", "Pt", "Pt", "Pt", "Pt", "Pt", "Pt", "Pt", "Pt", "Zr", "Zr", "Zr", "Pt", "Pt", "Pt", "Pt", "Pt", "Pt"], "cartesian_positions_angstrom": [[1.95, 6.556, -15.655], [-0.734, 5.613, -15.608], [-4.721, 8.462, -15.631], [0.62, 1.822, -15.602], [-3.43, 4.619, -15.621], [-2.087, 9.368, -15.559], [-5.439, 6.094, -14.28], [1.304, 4.233, -14.26], [-4.124, 10.849, -14.211], [-1.409, 3.182, -14.215], [-0.045, 7.957, -14.175], [-2.819, 7.018, -14.13], [-3.323, 4.59, -13.03], [-0.75, 5.705, -12.751], [1.984, 6.573, -12.699], [0.687, 1.87, -12.722], [-4.606, 7.394, -12.309], [-1.591, 8.146, -12.201], [-3.801, 9.839, -12.014], [0.915, 4.06, -11.762], [-5.348, 4.938, -11.662], [-1.629, 3.511, -11.411], [-6.069, 7.099, -10.231], [-3.363, 4.932, -10.231], [-0.269, 5.726, -10.117], [-2.207, 7.168, -9.967], [1.887, 7.166, -9.99], [-4.056, 11.395, -10.086], [-6.017, 8.51, -8.083], [-2.046, 8.55, -7.987], [-1.996, 2.869, -7.953], [0.01, 4.289, -8.07], [-4.041, 9.972, -8.057], [-4.016, 4.22, -7.983], [-4.014, 5.676, -6.021], [-2.007, 7.095, -6.021], [-8.028, 5.676, -6.021], [-6.021, 7.095, -6.021], [0.0, 5.676, -6.021], [-2.007, 1.419, -6.021], [-2.007, 8.514, -4.014], [-4.014, 4.257, -4.014], [-6.021, 8.514, -4.014], [-4.014, 9.934, -4.014], [-2.007, 2.838, -4.014], [0.0, 4.257, -4.014], [-4.014, 5.676, -2.007], [-2.007, 7.095, -2.007], [0.0, 0.0, -2.007], [-6.021, 7.095, -2.007], [0.0, 5.676, -2.007], [-2.007, 1.419, -2.007], [-2.007, 8.514, 0.0], [-4.014, 4.257, 0.0], [-6.021, 8.514, 0.0], [-4.014, 9.934, 0.0], [-2.007, 2.838, 0.0], [0.0, 4.257, 0.0], [-4.014, 5.676, 2.007], [-2.007, 7.095, 2.007], [-8.028, 5.676, 2.007], [-6.021, 7.095, 2.007], [0.0, 5.676, 2.007], [-2.007, 1.419, 2.007], [-2.007, 8.514, 4.014], [-4.014, 4.257, 4.014], [2.007, 2.838, 4.014], [-4.014, 9.934, 4.014], [-2.007, 2.838, 4.014], [0.0, 4.257, 4.014], [-4.014, 5.676, 6.021], [-2.007, 7.095, 6.021], [-8.028, 5.676, 6.021], [-6.021, 7.095, 6.021], [0.0, 5.676, 6.021], [-2.007, 1.419, 6.021], [-4.041, 4.223, 8.002], [0.003, 4.262, 8.003], [-3.991, 9.924, 8.057], [-6.017, 8.55, 7.973], [-2.009, 2.861, 8.0], [-2.013, 8.458, 8.114], [-4.091, 11.475, 9.941], [0.035, 5.712, 9.974], [-3.986, 5.63, 9.986], [-5.965, 7.085, 9.976], [1.972, 7.215, 10.03], [-2.012, 7.046, 10.207], [0.147, 4.248, 11.906], [-4.017, 4.011, 11.895], [-5.87, 8.473, 12.014], [-4.47, 10.545, 12.23], [-1.728, 2.659, 12.284], [-6.127, 5.536, 12.512], [-2.045, 7.066, 12.766], [-3.981, 8.471, 13.823], [-2.657, 4.688, 13.862], [-1.358, 9.323, 13.937], [2.776, 6.559, 13.918], [-0.086, 5.594, 13.93], [-6.646, 7.384, 14.011], [0.712, 7.915, 15.245], [1.987, 4.183, 15.244], [-4.659, 6.08, 15.308], [-0.653, 3.201, 15.338], [-2.018, 7.012, 15.359], [-3.356, 10.755, 15.416], [-2.664, 4.627, 16.736], [0.009, 5.591, 16.734], [-4.026, 8.407, 16.751], [-1.319, 9.356, 16.752], [2.669, 6.515, 16.751], [-6.684, 7.484, 16.794], [2.01, 4.168, 18.149], [0.676, 7.946, 18.146], [-4.673, 6.05, 18.163], [-0.67, 3.215, 18.146], [-2.009, 6.998, 18.174], [-3.334, 10.779, 18.168], [-6.681, 7.474, 19.613], [-0.001, 5.578, 19.588], [-1.33, 9.361, 19.597], [2.679, 6.526, 19.6], [-2.674, 4.633, 19.598], [-4.01, 8.414, 19.607], [-0.673, 3.217, 21.023], [-2.009, 6.99, 21.048], [-3.339, 10.785, 21.027], [0.674, 7.942, 21.019], [-4.68, 6.05, 21.064], [2.008, 4.164, 21.014], [2.674, 6.532, 22.441], [-2.669, 4.616, 22.472], [-3.989, 8.43, 22.46], [-0.016, 5.571, 22.443], [-1.322, 9.347, 22.434], [-6.689, 7.484, 22.441]]}, "structure_relaxed_in_r2scan": {"lattice_angstrom": [[4.014, 5.676, 0.0], [-8.028, 5.676, 0.0], [0.045, -2.387, 39.474]], "species": ["Pt", "Zr", "Pt", "Zr", "Pt", "Zr", "Pt", "Pt", "Pt", "Pt", "Pt", "Pt", "Al", "Pt", "Zr", "Pt", "Al", "Al", "As", "As", "Pt", "Pt", "As", "Al", "Al", "As", "As", "Al", "Al", "Al", "Al", "As", "As", "As", "Al", "As", "Al", "As", "Al", "As", "Al", "As", "Al", "As", "Al", "As", "Al", "As", "Al", "As", "Al", "As", "Al", "As", "Al", "As", "Al", "As", "Al", "As", "Al", "As", "Al", "As", "Al", "As", "Al", "As", "Al", "As", "Al", "As", "Al", "As", "Al", "As", "As", "As", "As", "Al", "Al", "Al", "Al", "Al", "Al", "As", "As", "As", "As", "As", "Al", "As", "Al", "Al", "Al", "Pt", "Pt", "Pt", "Pt", "Pt", "Pt", "Zr", "Zr", "Zr", "Pt", "Pt", "Pt", "Pt", "Pt", "Pt", "Pt", "Pt", "Pt", "Pt", "Pt", "Pt", "Zr", "Zr", "Zr", "Pt", "Pt", "Pt", "Pt", "Pt", "Pt", "Pt", "Pt", "Pt", "Zr", "Zr", "Zr", "Pt", "Pt", "Pt", "Pt", "Pt", "Pt"], "cartesian_positions_angstrom": [[1.963, 6.551, -15.643], [-0.717, 5.601, -15.613], [-4.69, 8.48, -15.619], [0.645, 1.813, -15.573], [-3.407, 4.62, -15.61], [-2.074, 9.387, -15.533], [-5.412, 6.138, -14.235], [1.284, 4.233, -14.276], [-4.082, 10.832, -14.193], [-1.408, 3.172, -14.22], [-0.039, 7.956, -14.193], [-2.78, 7.027, -14.149], [-3.311, 4.558, -13.014], [-0.736, 5.696, -12.799], [2.001, 6.573, -12.683], [0.639, 1.908, -12.727], [-4.486, 7.371, -12.248], [-1.564, 8.135, -12.189], [-3.778, 9.819, -11.951], [0.972, 4.098, -11.763], [-5.323, 4.92, -11.643], [-1.594, 3.538, -11.387], [-6.146, 7.064, -10.293], [-3.349, 4.943, -10.238], [-0.325, 5.7, -10.135], [-2.236, 7.177, -9.958], [1.838, 7.164, -9.991], [-4.122, 11.379, -10.06], [-6.038, 8.492, -8.11], [-2.052, 8.559, -7.994], [-1.998, 2.866, -7.961], [0.006, 4.29, -8.063], [-4.063, 9.963, -8.041], [-4.017, 4.226, -7.986], [-4.014, 5.676, -6.021], [-2.007, 7.095, -6.021], [-8.028, 5.676, -6.021], [-6.021, 7.095, -6.021], [0.0, 5.676, -6.021], [-2.007, 1.419, -6.021], [-2.007, 8.514, -4.014], [-4.014, 4.257, -4.014], [-6.021, 8.514, -4.014], [-4.014, 9.934, -4.014], [-2.007, 2.838, -4.014], [0.0, 4.257, -4.014], [-4.014, 5.676, -2.007], [-2.007, 7.095, -2.007], [0.0, 0.0, -2.007], [-6.021, 7.095, -2.007], [0.0, 5.676, -2.007], [-2.007, 1.419, -2.007], [-2.007, 8.514, 0.0], [-4.014, 4.257, 0.0], [-6.021, 8.514, 0.0], [-4.014, 9.934, 0.0], [-2.007, 2.838, 0.0], [0.0, 4.257, 0.0], [-4.014, 5.676, 2.007], [-2.007, 7.095, 2.007], [-8.028, 5.676, 2.007], [-6.021, 7.095, 2.007], [0.0, 5.676, 2.007], [-2.007, 1.419, 2.007], [-2.007, 8.514, 4.014], [-4.014, 4.257, 4.014], [2.007, 2.838, 4.014], [-4.014, 9.934, 4.014], [-2.007, 2.838, 4.014], [0.0, 4.257, 4.014], [-4.014, 5.676, 6.021], [-2.007, 7.095, 6.021], [-8.028, 5.676, 6.021], [-6.021, 7.095, 6.021], [0.0, 5.676, 6.021], [-2.007, 1.419, 6.021], [-4.032, 4.228, 8.003], [0.008, 4.269, 8.002], [-3.986, 9.923, 8.041], [-6.015, 8.556, 7.978], [-2.001, 2.859, 8.013], [-2.003, 8.463, 8.111], [-4.061, 11.451, 9.946], [0.019, 5.721, 9.975], [-3.979, 5.65, 9.982], [-5.965, 7.095, 9.967], [1.988, 7.189, 10.036], [-2.016, 7.072, 10.188], [0.116, 4.211, 11.864], [-4.012, 4.032, 11.891], [-5.896, 8.483, 12.013], [-4.447, 10.514, 12.247], [-1.758, 2.671, 12.277], [-6.12, 5.529, 12.553], [-2.055, 7.038, 12.771], [-3.974, 8.486, 13.847], [-2.686, 4.694, 13.884], [-1.361, 9.287, 13.926], [2.79, 6.575, 13.914], [-0.097, 5.558, 13.929], [-6.635, 7.395, 14.022], [0.717, 7.905, 15.22], [1.976, 4.198, 15.233], [-4.662, 6.067, 15.309], [-0.655, 3.202, 15.34], [-2.018, 7.006, 15.37], [-3.344, 10.76, 15.438], [-2.672, 4.623, 16.753], [0.001, 5.584, 16.738], [-4.03, 8.401, 16.765], [-1.319, 9.352, 16.769], [2.68, 6.517, 16.755], [-6.68, 7.482, 16.801], [2.005, 4.171, 18.137], [0.679, 7.94, 18.141], [-4.678, 6.04, 18.171], [-0.666, 3.214, 18.14], [-2.014, 6.996, 18.168], [-3.332, 10.772, 18.166], [-6.682, 7.475, 19.614], [-0.001, 5.58, 19.582], [-1.334, 9.356, 19.607], [2.68, 6.527, 19.592], [-2.673, 4.63, 19.597], [-4.013, 8.408, 19.608], [-0.668, 3.214, 21.012], [-2.006, 6.99, 21.051], [-3.339, 10.781, 21.027], [0.675, 7.94, 21.014], [-4.674, 6.048, 21.057], [2.009, 4.165, 21.009], [2.676, 6.524, 22.42], [-2.669, 4.614, 22.454], [-3.99, 8.434, 22.449], [-0.016, 5.569, 22.42], [-1.321, 9.347, 22.439], [-6.687, 7.477, 22.427]]}}, {"contact_face": "(100)", "contact_strains_percent": [5.9, -0.2], "area_angstrom2": 68.4, "formula": "Al39As39Pt44Zr12", "electron_barrier_eV": 0.49, "hole_barrier_eV": 1.5, "interface_energy_J_per_m2": 0.53, "k_mesh": [6, 2, 1], "largest_force_eV_per_angstrom": 0.047, "relaxation_settled": true, "thickest_mixed_layer_angstrom": 0.0, "contact_atoms": 56, "contact_atoms_over_3.6_angstrom_from_the_semiconductors": 32, "structure_from_the_learned_potential": {"lattice_angstrom": [[0.0, 5.676, 0.0], [-12.041, 0.0, 0.0], [-0.013, 0.01, 39.655]], "species": ["Pt", "Zr", "Zr", "Zr", "Pt", "Pt", "Pt", "Zr", "Pt", "Pt", "Pt", "Pt", "Pt", "Pt", "Pt", "Pt", "Al", "As", "Al", "Al", "As", "As", "As", "As", "Al", "As", "Al", "Al", "Al", "Al", "As", "Al", "As", "As", "Al", "As", "Al", "As", "Al", "As", "Al", "As", "Al", "As", "Al", "As", "Al", "As", "Al", "As", "Al", "As", "Al", "As", "Al", "As", "Al", "As", "Al", "As", "Al", "As", "Al", "As", "Al", "As", "Al", "As", "Al", "As", "Al", "As", "Al", "As", "Al", "As", "As", "As", "Al", "As", "Al", "Al", "Al", "Al", "As", "Al", "As", "As", "As", "As", "Al", "Al", "As", "Al", "Pt", "Pt", "Pt", "Pt", "Pt", "Pt", "Pt", "Pt", "Zr", "Pt", "Pt", "Pt", "Zr", "Zr", "Zr", "Pt", "Pt", "Pt", "Pt", "Pt", "Pt", "Pt", "Pt", "Pt", "Pt", "Pt", "Pt", "Pt", "Zr", "Zr", "Zr", "Zr", "Pt", "Pt", "Pt", "Pt", "Pt", "Pt", "Pt", "Pt"], "cartesian_positions_angstrom": [[-12.031, 4.68, -16.134], [-2.981, 4.674, -15.903], [-9.047, 4.674, -15.902], [-12.033, 1.857, -15.974], [-9.006, 1.845, -15.904], [-3.02, 1.846, -15.905], [-6.009, 4.668, -15.78], [-6.014, 1.836, -15.722], [-1.408, 0.418, -14.043], [-10.62, 0.418, -14.04], [-1.407, 3.28, -14.007], [-10.622, 3.28, -14.006], [-7.721, 0.431, -13.8], [-4.304, 0.428, -13.798], [-7.741, 3.216, -13.782], [-4.288, 3.214, -13.782], [-6.013, 1.835, -12.511], [-12.036, 4.713, -12.528], [-2.664, 1.843, -12.468], [-9.362, 1.844, -12.468], [-7.232, 4.643, -11.915], [-4.785, 4.642, -11.914], [-2.041, 1.395, -10.114], [-9.988, 1.396, -10.116], [-12.036, 5.667, -10.154], [-6.015, 1.535, -9.994], [-7.966, 5.724, -9.824], [-4.064, 5.724, -9.82], [-1.982, 2.812, -8.06], [-10.054, 2.812, -8.06], [-12.039, 4.264, -8.117], [-6.018, 2.882, -7.972], [-8.049, 4.212, -7.964], [-3.986, 4.211, -7.961], [0.0, 0.0, -6.021], [-2.007, 1.419, -6.021], [-8.028, 0.0, -6.021], [-10.034, 1.419, -6.021], [-4.014, 0.0, -6.021], [-6.021, 1.419, -6.021], [-10.034, 2.838, -4.014], [0.0, 4.257, -4.014], [-6.021, 2.838, -4.014], [-8.028, 4.257, -4.014], [-2.007, 2.838, -4.014], [-4.014, 4.257, -4.014], [-8.028, 0.0, -2.007], [-10.034, 1.419, -2.007], [-4.014, 0.0, -2.007], [-6.021, 1.419, -2.007], [0.0, 0.0, -2.007], [-2.007, 1.419, -2.007], [-6.021, 2.838, 0.0], [-8.028, 4.257, 0.0], [-2.007, 2.838, 0.0], [-4.014, 4.257, 0.0], [-10.034, 2.838, 0.0], [-12.041, 4.257, 0.0], [-4.014, 0.0, 2.007], [-6.021, 1.419, 2.007], [0.0, 0.0, 2.007], [-2.007, 1.419, 2.007], [-8.028, 0.0, 2.007], [-10.034, 1.419, 2.007], [-2.007, 2.838, 4.014], [-4.014, 4.257, 4.014], [-10.034, 2.838, 4.014], [0.0, 4.257, 4.014], [-6.021, 2.838, 4.014], [-8.028, 4.257, 4.014], [0.0, 0.0, 6.021], [-2.007, 1.419, 6.021], [-8.028, 0.0, 6.021], [-10.034, 1.419, 6.021], [-4.014, 0.0, 6.021], [-6.021, 1.419, 6.021], [-3.993, 4.21, 7.96], [-8.055, 4.212, 7.961], [-6.025, 2.881, 7.972], [-12.043, 4.261, 8.113], [-10.058, 2.811, 8.06], [-1.988, 2.811, 8.06], [-4.071, 5.726, 9.819], [-7.976, 5.727, 9.821], [-6.023, 1.535, 9.994], [-12.045, 5.666, 10.152], [-9.999, 1.394, 10.116], [-2.048, 1.395, 10.115], [-4.799, 4.654, 11.914], [-7.247, 4.654, 11.914], [-9.377, 1.849, 12.469], [-2.671, 1.848, 12.468], [-12.045, 4.72, 12.53], [-6.024, 1.846, 12.513], [-4.297, 3.222, 13.778], [-7.754, 3.225, 13.781], [-7.733, 0.44, 13.798], [-4.317, 0.437, 13.799], [-10.634, 3.289, 14.007], [-1.418, 3.288, 14.008], [-1.418, 0.426, 14.043], [-10.632, 0.426, 14.045], [-6.028, 1.848, 15.725], [-6.025, 4.678, 15.781], [-3.034, 1.856, 15.904], [-9.018, 1.856, 15.905], [-12.045, 1.866, 15.979], [-2.995, 4.683, 15.907], [-9.055, 4.682, 15.906], [-12.045, 4.69, 16.136], [-4.583, 3.27, 17.804], [-1.6, 0.446, 17.922], [-10.454, 3.263, 17.929], [-7.469, 0.436, 17.798], [-7.467, 3.269, 17.804], [-4.58, 0.437, 17.799], [-1.594, 3.264, 17.928], [-10.449, 0.446, 17.924], [-6.025, 4.693, 19.828], [-3.114, 1.854, 19.828], [-12.045, 4.696, 19.827], [-8.934, 1.854, 19.83], [-6.025, 1.852, 19.83], [-3.114, 4.695, 19.829], [-12.047, 1.851, 19.828], [-8.936, 4.694, 19.83], [-4.583, 3.27, 21.852], [-1.598, 0.447, 21.735], [-10.455, 3.264, 21.728], [-7.469, 0.435, 21.858], [-7.466, 3.27, 21.855], [-4.579, 0.437, 21.857], [-1.593, 3.265, 21.73], [-10.45, 0.447, 21.734]]}, "structure_relaxed_in_r2scan": {"lattice_angstrom": [[0.0, 5.676, 0.0], [-12.041, 0.0, 0.0], [-0.012, 0.013, 39.544]], "species": ["Pt", "Zr", "Zr", "Zr", "Pt", "Pt", "Pt", "Zr", "Pt", "Pt", "Pt", "Pt", "Pt", "Pt", "Pt", "Pt", "Al", "As", "Al", "Al", "As", "As", "As", "As", "Al", "As", "Al", "Al", "Al", "Al", "As", "Al", "As", "As", "Al", "As", "Al", "As", "Al", "As", "Al", "As", "Al", "As", "Al", "As", "Al", "As", "Al", "As", "Al", "As", "Al", "As", "Al", "As", "Al", "As", "Al", "As", "Al", "As", "Al", "As", "Al", "As", "Al", "As", "Al", "As", "Al", "As", "Al", "As", "Al", "As", "As", "As", "Al", "As", "Al", "Al", "Al", "Al", "As", "Al", "As", "As", "As", "As", "Al", "Al", "As", "Al", "Pt", "Pt", "Pt", "Pt", "Pt", "Pt", "Pt", "Pt", "Zr", "Pt", "Pt", "Pt", "Zr", "Zr", "Zr", "Pt", "Pt", "Pt", "Pt", "Pt", "Pt", "Pt", "Pt", "Pt", "Pt", "Pt", "Pt", "Pt", "Zr", "Zr", "Zr", "Zr", "Pt", "Pt", "Pt", "Pt", "Pt", "Pt", "Pt", "Pt"], "cartesian_positions_angstrom": [[-12.034, 4.671, -16.096], [-2.996, 4.675, -15.868], [-9.029, 4.675, -15.868], [-12.034, 1.842, -15.951], [-9.016, 1.835, -15.884], [-3.008, 1.835, -15.884], [-6.013, 4.666, -15.777], [-6.013, 1.82, -15.688], [-1.403, 0.408, -14.061], [-10.622, 0.408, -14.062], [-1.405, 3.28, -14.046], [-10.619, 3.28, -14.047], [-7.743, 0.42, -13.772], [-4.282, 0.421, -13.772], [-7.751, 3.221, -13.77], [-4.274, 3.221, -13.77], [-6.013, 1.832, -12.53], [-12.033, 4.692, -12.546], [-2.637, 1.842, -12.495], [-9.388, 1.842, -12.496], [-7.226, 4.627, -11.879], [-4.8, 4.628, -11.88], [-2.041, 1.394, -10.116], [-9.99, 1.395, -10.117], [-12.036, 5.659, -10.18], [-6.015, 1.546, -9.996], [-7.958, 5.74, -9.817], [-4.072, 5.741, -9.816], [-1.981, 2.813, -8.076], [-10.054, 2.812, -8.077], [-12.038, 4.269, -8.109], [-6.018, 2.886, -7.99], [-8.05, 4.216, -7.95], [-3.986, 4.216, -7.95], [0.0, 0.0, -6.021], [-2.007, 1.419, -6.021], [-8.028, 0.0, -6.021], [-10.034, 1.419, -6.021], [-4.014, 0.0, -6.021], [-6.021, 1.419, -6.021], [-10.034, 2.838, -4.014], [0.0, 4.257, -4.014], [-6.021, 2.838, -4.014], [-8.028, 4.257, -4.014], [-2.007, 2.838, -4.014], [-4.014, 4.257, -4.014], [-8.028, 0.0, -2.007], [-10.034, 1.419, -2.007], [-4.014, 0.0, -2.007], [-6.021, 1.419, -2.007], [0.0, 0.0, -2.007], [-2.007, 1.419, -2.007], [-6.021, 2.838, 0.0], [-8.028, 4.257, 0.0], [-2.007, 2.838, 0.0], [-4.014, 4.257, 0.0], [-10.034, 2.838, 0.0], [-12.041, 4.257, 0.0], [-4.014, 0.0, 2.007], [-6.021, 1.419, 2.007], [0.0, 0.0, 2.007], [-2.007, 1.419, 2.007], [-8.028, 0.0, 2.007], [-10.034, 1.419, 2.007], [-2.007, 2.838, 4.014], [-4.014, 4.257, 4.014], [-10.034, 2.838, 4.014], [0.0, 4.257, 4.014], [-6.021, 2.838, 4.014], [-8.028, 4.257, 4.014], [0.0, 0.0, 6.021], [-2.007, 1.419, 6.021], [-8.028, 0.0, 6.021], [-10.034, 1.419, 6.021], [-4.014, 0.0, 6.021], [-6.021, 1.419, 6.021], [-3.991, 4.219, 7.955], [-8.054, 4.219, 7.955], [-6.022, 2.885, 7.995], [-12.043, 4.27, 8.114], [-10.058, 2.812, 8.081], [-1.986, 2.812, 8.081], [-4.081, 5.741, 9.827], [-7.966, 5.741, 9.826], [-6.023, 1.549, 10.008], [-12.044, 5.66, 10.191], [-9.997, 1.398, 10.128], [-2.05, 1.397, 10.128], [-4.812, 4.637, 11.898], [-7.238, 4.637, 11.898], [-9.401, 1.851, 12.512], [-2.648, 1.851, 12.512], [-12.045, 4.703, 12.566], [-6.025, 1.841, 12.548], [-4.286, 3.23, 13.79], [-7.763, 3.23, 13.79], [-7.756, 0.43, 13.792], [-4.294, 0.431, 13.793], [-10.631, 3.29, 14.068], [-1.418, 3.29, 14.067], [-1.416, 0.419, 14.083], [-10.634, 0.419, 14.083], [-6.025, 1.831, 15.713], [-6.025, 4.677, 15.803], [-3.022, 1.846, 15.909], [-9.029, 1.846, 15.909], [-12.046, 1.852, 15.975], [-3.008, 4.687, 15.893], [-9.042, 4.687, 15.894], [-12.046, 4.682, 16.119], [-4.578, 3.26, 17.79], [-1.583, 0.436, 17.912], [-10.46, 3.266, 17.915], [-7.473, 0.437, 17.788], [-7.473, 3.26, 17.79], [-4.578, 0.437, 17.787], [-1.59, 3.266, 17.915], [-10.467, 0.435, 17.912], [-6.025, 4.69, 19.788], [-3.123, 1.847, 19.788], [-12.046, 4.688, 19.789], [-8.927, 1.848, 19.788], [-6.025, 1.853, 19.788], [-3.109, 4.687, 19.787], [-12.046, 1.851, 19.789], [-8.942, 4.687, 19.787], [-4.578, 3.261, 21.785], [-1.586, 0.437, 21.663], [-10.458, 3.267, 21.66], [-7.472, 0.438, 21.787], [-7.472, 3.261, 21.785], [-4.578, 0.438, 21.788], [-1.593, 3.267, 21.659], [-10.464, 0.437, 21.663]]}}], "notes_on_the_results": {"notes": ["in 1 of its 3 cells the two crystals have mixed, so the interface isn't abrupt: the barrier there is that of the mixed layer found, and not of the contact's own crystal and face, and the interface energy includes the heat of that reaction, as far as this thin cell and short search let it go", "the search could add or remove atoms at the chemical potentials given, as if from a reservoir, and the interface energy includes what that gained; had the two crystals been their only source, with pure elements left over, the same cells would give 1.25 J/m², or less if those elements reacted in turn"]}, "run_times": ["structure search with the learned potential PET-MAD, 3 runs (90 to 137 atoms): 502 to 683 s each on 16 vCPUs (AMD EPYC, Intel Xeon).", "r²SCAN relaxation in our DFT code, 3 runs (90 to 137 atoms): 103 to 172 s each on 16 vCPUs (AMD EPYC, Intel Xeon).", "r²SCAN single point in our DFT code (90 atoms): 372 s on 16 vCPUs (Intel Xeon).", "r²SCAN single point in our DFT code, 2 runs (134 to 137 atoms): 212 to 215 s each on 16 vCPUs (AMD EPYC, Intel Xeon)."]}